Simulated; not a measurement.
{"formula": "La3Pd4Ge2Si2", "space_group": "Immm", "property": "plasma frequency and Fermi velocity", "method": {"name": "r²SCAN", "program": "The DFT code and BoltzTraP2 26.3.1", "known_error": "In our tests on 28 metals, its plasma frequencies missed the measured ones by 13% in the median and were mostly too high, most of all in the magnets Fe and FeSn, at 1.7 and 2.6 times the measured."}, "notes": ["BoltzTraP2 interpolated the bands from 1056 irreducible k-points. The sums over the Fermi surface are at 300 K, without spin–orbit coupling. The plasma frequency is Drude's, unscreened. All electrons are taken to have one mean free path λ, which isn't calculated. Correlations that make electrons heavier are left out."], "values": {"plasma_frequency_eV": 3.37, "rms_fermi_velocity_1e5_m_per_s": 3.64, "resistivity_times_mean_free_path_1e-16_ohm_m2": 17.6, "lowest_plasma_frequency_eV": 2.69, "highest_plasma_frequency_eV": 3.8, "resistivity_times_mean_free_path_along_best_axis_1e-16_ohm_m2": 13.6, "resistivity_times_mean_free_path_along_worst_axis_1e-16_ohm_m2": 29.8}, "structure": {"cell": {"a": 4.294, "b": 4.328, "c": 24.888}, "sites": [["La", "2a", 0, 0, 0], ["La", "4j", 0.5, 0, 0.3528], ["Pd", "4i", 0, 0, 0.2486], ["Pd", "4j", 0.5, 0, 0.0943], ["Ge", "4j", 0.5, 0, 0.1959], ["Si", "4i", 0, 0, 0.4516]], "relaxed_in": "r²SCAN", "starting_structure": "a calculated one from the Open Quantum Materials Database"}, "ground_state": {"method": "r²SCAN", "program": "dft", "energy_above_hull_meV_per_atom": 35, "magnetic_order": "none"}, "notes_on_the_results": {"notes": ["The plasma frequency is 3.80 eV along a, 3.51 along b and 2.69 along c, with a root mean square of 3.37. On their own k-mesh, these sums have 0.69 states per eV and atom at the Fermi level.", "The resistivity times λ is 13.6 × 10⁻¹⁶ Ω m² along a, 15.8 along b and 29.8 along c, with a harmonic mean of 17.6."]}, "run_times": {"this_property": ["r²SCAN single point with band energies, 7 runs (11 atoms, 200 k-points): from 11 s (bands at 75 k-points) to 54 s (bands at 1,056 k-points) on 16 vCPUs (AMD EPYC), summing to 3.0 min.", "BoltzTraP2, band interpolation and Boltzmann transport, 4 runs (11 atoms, 7 bands): from 4 s (75 irreducible k-points) to 13 s (1,056 irreducible k-points) on 4 vCPUs (AMD EPYC), summing to 29 s.", "Together these used 50 vCPU-minutes."]}}